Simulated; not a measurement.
{"formula": "Cs3V4O8(TeO3)2Cl", "space_group": "Pnnm", "property": "a calculation that gave no result", "of": {"calculation": "magnetocrystalline anisotropy", "settings": {"functional": "r2SCAN", "self-consistent": false}}, "method": {"name": "magnetocrystalline anisotropy, for the crystal as relaxed in r²SCAN+U (U = 1 eV on V)", "program": "dft"}, "notes": ["The remaining notes are on the crystal's structure and ground state.", "r²SCAN+U can choose the wrong magnetic order, or give one to a crystal that really has none.", "A U can give moments to a compound with one d electron that really has none, as it does the metal SrVO₃, and VO₂, whose ions really pair."], "structure": {"cell": {"a": 6.825, "b": 24.385, "c": 5.47}, "sites": [["Cs", "2a", 0, 0, 0], ["Cs", "4g", 0.1762, 0.2293, 0], ["V", "4g", 0.3506, 0.8615, 0], ["V", "4g", 0.4538, 0.3833, 0], ["Te", "4g", 0.0553, 0.5843, 0], ["Cl", "2d", 0, 0.5, 0.5], ["O", "4g", 0.2818, 0.7985, 0], ["O", "4g", 0.3344, 0.5709, 0], ["O", "4g", 0.5163, 0.3195, 0], ["O", "8h", 0.0628, 0.6348, 0.2567], ["O", "8h", 0.1879, 0.8975, 0.2475]], "relaxed_in": "r²SCAN+U (U = 1 eV on V)", "starting_structure": "a measured one from the Crystallography Open Database"}, "ground_state": {"method": "r²SCAN+U", "program": "dft", "energy_above_hull_meV_per_atom": 0, "magnetic_order": "antiferromagnetic"}, "notes_on_the_results": {"notes": ["The anisotropy is not settled, since the spins' response to spin–orbit coupling could not be solved in second variation. Self-consistent runs, which don't need that response, weren't made."]}, "run_times": {"this_calculation": ["r²SCAN single point with force-theorem magnetic anisotropy, stopped by an error (96 atoms, 8 k-points, spin-polarised): 26 min on 16 vCPUs (AMD EPYC).", "r²SCAN single point (96 atoms, 8 k-points, spin-polarised): 2.5 min on 16 vCPUs (AMD EPYC).", "pymatgen, Ewald sums of magnetic dipoles: 2 s on 4 vCPUs (AMD EPYC).", "Together these used 7.6 vCPU-hours."]}}